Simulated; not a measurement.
{"formula": "Ba3CeU2O9", "space_group": "P3m1", "property": "effective masses", "method": {"name": "r²SCAN+U without spin–orbit coupling or phonons, as the bare bands' conductivity masses, averaged over each edge's carriers at 300 K", "program": "The DFT code and BoltzTraP2 26.3.1"}, "notes": ["A carrier's mass is the harmonic mean over directions.", "The distance to the next band is the least at one k-point, among the states within 0.1 eV of the edge.", "A density-of-states mass is that of one band with both spins which would hold as many carriers.", "The moments are held in their order, which a real crystal may have lost at 300 K. Another order, even of nearly the same energy, can halve or double a heavy mass.", "Values are capped at 50 mₑ. A heavier mass is only rough, and the interpolation's noise can make it far too light.", "These masses can depend strongly on the U, and with the same U two codes differed by a quarter in one of our tests. Real carriers in such a crystal may hop as small polarons, which are left out.", "In reality an actinide's 5f bands are much changed by spin–orbit coupling and by correlation, which are left out, so the figures for any edge that is made of them are only a rough guide.", "The remaining notes are on the crystal's structure and ground state.", "The ground state's moments on uranium are the spins alone, without the orbital moments that spin–orbit coupling brings. The real moments on uranium, and their order, may be quite different, or they may vanish.", "The ground state's two gaps alone don't show whether spin–orbit coupling has inverted the bands.", "In our tests on UO₂, CeO₂ and CeF₃, the gap in r²SCAN+U was about 1 to 3 eV too narrow (against the measured gaps in Chen and Kaltsoyannis, J. Phys. Chem. C 126, 11426, 2022; Lukens et al., Chemical Science, 2023; and Itoh et al., Journal of Luminescence, 2009).", "With spin–orbit coupling a gap in r²SCAN+U is usually too narrow, unless the bands are inverted, so it needn't be nearer the real one than the gap without.", "r²SCAN+U can choose the wrong magnetic order, or give one to a crystal that really has none.", "With a U, an order of the f orbitals can distort a crystal far more than it really does."], "caution": "Some of these results are doubtful; see the notes after them.", "structure": {"cell": {"a": 6.308, "c": 7.824}, "sites": [["Ba", "1a", 0, 0, 0], ["Ba", "1b", "1/3", "2/3", 0.3391], ["Ba", "1c", "2/3", "1/3", 0.656], ["Ce", "1a", 0, 0, 0.4723], ["U", "1b", "1/3", "2/3", 0.8044], ["U", "1c", "2/3", "1/3", 0.1303], ["O", "3d", 0.1787, 0.8213, 0.6243], ["O", "3d", 0.51, 0.49, 0.9575], ["O", "3d", 0.8314, 0.1686, 0.2751]], "relaxed_in": "r²SCAN+U (U = 1 eV on Ce and 1 eV on uranium)", "starting_structure": "a calculated one from the Alexandria database"}, "values": {"electron_mass_mₑ": 3.9, "electron_masses_by_direction_mₑ": {"in the ab plane": 2.6, "along c": "over 50"}, "electron_density_of_states_mass_mₑ": 4.7, "effective_density_of_conduction_states_at_300_K_per_cm3": 2.6e+20, "conduction_bottom_at": "Γ", "distance_to_the_next_conduction_band_of_its_spin_eV": 0.0, "distance_to_the_conduction_bottom_of_the_other_spin_eV": 0.21, "hole_mass_mₑ": "over 50", "hole_masses_by_direction_mₑ": {"in the ab plane": "over 50", "along c": "over 50"}, "hole_density_of_states_mass_mₑ": 21, "effective_density_of_valence_states_at_300_K_per_cm3": 2.5e+21, "valence_top_at": "K", "distance_to_the_next_valence_band_of_its_spin_eV": "over 3", "distance_to_the_valence_top_of_the_other_spin_eV": 0.46}, "ground_state": {"method": "r²SCAN+U", "program": "dft", "energy_above_hull_meV_per_atom": 60, "magnetic_order": "ferrimagnetic", "kind_of_order_is_decided_in_this_method": false}, "notes_on_the_results": {"notes": ["Electrons, whose edge lies at Γ: 2.63 mₑ in the ab plane and 120 along c, with a harmonic mean of 3.91. Their density-of-states mass, that of one band with both spins which would hold as many carriers as all their valleys do, is 4.73 mₑ. Two bands of one spin meet at the edge, to within 5 meV. The other spin's edge lies about 0.21 eV higher.", "Holes, whose edge lies at K: 3300 mₑ in the ab plane and 73 along c, with a harmonic mean of 210. Their density-of-states mass, that of one band with both spins which would hold as many carriers as all their valleys do, is 21.4 mₑ. At the edge's own wavevector, the next band of its spin lies 3.36 eV lower. Among the states within 0.1 eV of the edge, that vertical distance falls to about 3.28 eV. The other spin's edge lies about 0.46 eV lower.", "HSE06 puts the valence top at Γ, so the holes' masses may differ from these.", "The gap of these bands, 0.66 eV, is well under HSE06's, 2.01, so their edges may be other states than the real ones, or have other shapes.", "The conduction band may be cerium's 4f, which r²SCAN misplaces.", "The remaining notes are on the crystal's structure and ground state.", "The crystal's relaxation began in space group P-3m1 with 15 atoms in the primitive cell, and didn't keep that symmetry.", "The magnetic order is undecided, since the lowest states are too close to rank with confidence."], "on_the_method": {"known_error": "We have no test on magnets or on bands as narrow as its electrons' and holes', whose masses depend strongly on the functional and the U, and whose real carriers often hop as small polarons."}}, "run_times": {"this_property": ["r²SCAN+U single point with band energies, 4 runs (15 atoms, 144 k-points, spin-polarised): from 70 s (bands at 31 k-points) to 4.6 min (bands at 320 k-points) on 16 vCPUs, summing to 9.1 min.", "BoltzTraP2, band interpolation and Boltzmann transport (15 atoms, 11 bands, 90 irreducible k-points): 5 s on 4 vCPUs (AMD EPYC).", "Together these used 2.4 vCPU-hours."]}}